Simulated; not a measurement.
{"formula": "Sr3Pd2Sn9", "space_group": "Immm", "property": "orbital make-up of the electronic states", "method": {"name": "r²SCAN, with Löwdin's projections of the states", "program": "our DFT code", "known_error": "In our tests on 61 crystals, our DFT code and VASP agreed within 0.05 eV on a centre and 1 point on a share nine times in ten, but another choice of orbitals often changes a share by 10 to 60% of itself, and typically moves a centre by 0.1 eV, or by 0.3 for an early metal's d and 0.7 for a metal's p."}, "notes": ["Our DFT code projects the states on free atoms' orbitals, made orthogonal by Löwdin's method, and our own script averages over energy, so counts and shares are approximate.", "A shell's centre is the mean energy of the middle 80% of its filled states, over all its element's atoms, and its marks are the means around their 10% and 90% points. Its count includes its share of the bonds, so a formally empty shell has one too.", "Energies are from the Fermi level, and states are counted down to −12 eV, or −17 for Sn 5s and Sn 5p. A shell may have gaps between its marks, so its centre is a mean and needn't be a level. Weight in a distant band can pull a mark far out, and the centre too.", "Densities of states are of both spins, and are converged to about 5%, except beside narrow peaks and in dips. Those at the Fermi level are averaged over about 0.1 eV, so beside a steep edge they take in its tail.", "The rest of the states lies in shells that aren't named, such as most elements' outer s, or in no orbital, as between the atoms. Most metals' empty p shells aren't projected on, so their neighbours' counts and shares take in part of that weight.", "The empty d shell of Sr is projected on for the shares, and not for the counts.", "The d shell of Sr is wide enough to take in part of the neighbours' states, so its weight at the Fermi level can be too high.", "These states are calculated without spin–orbit coupling, which would split Sn 5p.", "The remaining notes are on the crystal's structure and ground state.", "r²SCAN puts grey tin, the reference for Sn, about 0.1 eV per atom too far below white tin, the metal (against the real difference in Mehl et al., arXiv:2010.07168). So a metal's formation energy can be about 0.1 eV too high for each Sn atom, as our fit to measured intermetallics also finds, with a wide scatter. That changes its energy above the hull only where elemental Sn is a competing phase."], "values": {"filled_shells": {"Pd 4d": {"electrons_per_atom": 9.4, "centre_eV": -3.3, "lower_mark_eV": -4.7, "upper_mark_eV": -2.0}, "Sn 5s": {"electrons_per_atom": 1.6, "centre_eV": -7.32, "lower_mark_eV": -10.0, "upper_mark_eV": -2.1}, "Sn 5p": {"electrons_per_atom": 2.8, "centre_eV": -3.09, "lower_mark_eV": -7.3, "upper_mark_eV": -0.8}}, "states_at_the_fermi_level_per_eV_per_atom": 0.42, "mean_states_per_eV_per_atom_in_ranges_from_the_fermi_level": {"−1.5 to 0 eV": 0.41, "−0.3 to 0 eV": 0.36, "0 to 0.3 eV": 0.47, "0 to 1.5 eV": 0.48}, "shares_at_the_fermi_level_percent": {"Sn 5p": 55, "Sr 4d": 17, "Sn 5s": 12, "Pd 4d": 8, "the rest": 7}, "states_at_the_fermi_level_per_eV_per_atom_of_its_element": {"Sr 4d": 0.33, "Pd 4d": 0.25, "Sn 5s": 0.081, "Sn 5p": 0.37}}, "structure": {"cell": {"a": 4.575, "b": 12.496, "c": 13.289}, "sites": [["Sr", "2a", 0, 0, 0], ["Sr", "4i", 0, 0, 0.3099], ["Pd", "4h", 0, 0.2004, 0.5], ["Sn", "2d", 0.5, 0, 0.5], ["Sn", "8l", 0, 0.2926, 0.1289], ["Sn", "8l", 0, 0.3636, 0.3543]], "relaxed_in": "r²SCAN", "starting_structure": "a calculated one from the Alexandria database"}, "ground_state": {"method": "r²SCAN", "program": "our DFT code", "energy_above_hull_meV_per_atom": 124, "magnetic_order": "none"}, "notes_on_the_results": {"notes": ["Within 1.5 eV of the Fermi level the density of states, per eV and atom and averaged over about 0.1 eV, is highest (0.70) at the upper end of that range. Within 1.5 eV of the Fermi level it is lowest (0.32) at −0.30 eV."]}, "run_times": {"this_property": ["Our DFT code, r²SCAN single point with density of states, 2 runs (14 atoms, 8×8×8 k-mesh, 15×15×15 k-mesh for the density of states): 3.0 to 5.3 min each on 16 vCPUs (Intel Xeon).", "Of these, the runs added for the analysis of the shells (methods run: r²SCAN) used 85 vCPU-minutes.", "Of these, the runs added for the analysis of the Fermi level (methods run: r²SCAN) used 49 vCPU-minutes.", "A calculation may also rest on runs that weren't added for it."]}}